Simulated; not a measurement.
{"formula": "Ba3MgTa2O9", "space_group": "P-3m1", "property": "relaxed structure and ground state", "method": {"name": "r²SCAN", "program": "dft", "spin_orbit_shift_from": {"band gap": "r²SCAN+SOC", "formation energy": "r²SCAN+SOC"}, "in_general": "The crystal is relaxed with density functional theory in a plane-wave PAW code, using r²SCAN, a meta-GGA functional, with spin. DFT starts from a learned potential's guess (PET-MAD or PET-OMat) where that lies near the starting structure, and from the starting structure too where the guess goes far. A few collinear magnetic orders are tried wherever a moment survives, and the relaxation keeps the starting symmetry unless such an order lowers it. All this is at 0 K, for perfectly ordered crystals, without zero-point energy, spin–orbit coupling, a Hubbard U or long-range dispersion forces."}, "structure": {"cell": {"a": 5.781, "c": 7.102}, "sites": [["Ba", "1a", 0, 0, 0], ["Ba", "2d", "1/3", "2/3", 0.3363], ["Mg", "1b", 0, 0, 0.5], ["Ta", "2d", "1/3", "2/3", 0.823], ["O", "3e", 0.5, 0, 0], ["O", "6i", 0.1719, 0.8281, 0.6752]], "relaxed_in": "r²SCAN", "starting_structure": "a measured one from the Crystallography Open Database", "before_relaxation": {"space_group": "P-3m1", "cell": {"a": 5.774, "c": 7.094}, "sites": [["Ba", "1a", 0, 0, 0], ["Ba", "2d", "1/3", "2/3", 0.335], ["Mg", "1b", 0, 0, 0.5], ["Ta", "2d", "1/3", "2/3", 0.8224], ["O", "3e", 0.5, 0, 0], ["O", "6i", 0.1708, 0.8292, 0.6748]]}}, "values": {"volume_Å3_per_atom": 13.7, "density_g_per_cm3": 7.61, "formation_energy_eV_per_atom": -3.311, "cohesive_energy_eV_per_atom": 6.6, "band_gap_eV": 3.89, "least_direct_gap_eV": 4.07, "formation_energy_with_spin_orbit_eV_per_atom": -3.309, "band_gap_with_spin_orbit_eV": 3.8, "magnetic_order": "none"}, "measured": ["Measured at an unlisted temperature: a = 5.774 Å and c = 7.094 Å (Lufaso, Chemistry of Materials, 2004; COD 4000400). The relaxed volume is 0.4% larger. In the measured cell, the relaxed fractional coordinates put every atom within 0.02 Å of its measured place."], "notes_on_the_results": {"notes": ["Relaxed Ba₃MgTa₂O₉: space group P-3m1, 15 atoms in the primitive cell, 13.70 Å³ per atom, 7.61 g/cm³", "Neighbours: Ba1 has 12 O (6 at 2.88 and 6 at 2.89 Å) [BaO₁₂ cuboctahedron]. Ba2 has 12 O (6 at 2.89, 3 at 2.90 and 3 at 2.91 Å) [BaO₁₂ cuboctahedron]. Mg has 6 O at 2.12 Å [MgO₆ octahedron]. Ta has 6 O (3 at 1.93 and 3 at 2.09 Å) [TaO₆ octahedron]. O1 has 2 Ta at 2.09 Å (180° apart) and 4 Ba (2 at 2.89 and 2 at 2.91 Å). O2 has 1 Ta at 1.93 Å, 1 Mg at 2.12 Å and 4 Ba (1 at 2.88, 2 at 2.89 and 1 at 2.90 Å). The shortest Ba–Ta distance is 3.46 Å and Ba–Mg 3.53 Å.", "Formation energy: −3.311 eV per atom, from bcc Ba (space group Im-3m), hcp Mg (space group P6_3/mmc), bcc Ta (space group Im-3m) and O₂ molecules.", "Magnetism: no moments survive from a start with parallel spins.", "Band gap (r²SCAN): 3.89 eV, indirect, from A to Γ. The least direct gap is 4.07 eV, at Γ.", "Band gap in r²SCAN, with spin–orbit coupling: 3.80 eV, against 3.89 eV without it. With it the least direct gap is 3.94 eV.", "In r²SCAN the coupling raises the formation energy by 0.002 eV per atom, to −3.309."]}, "run_times": {"this_calculation": ["r²SCAN single point, 3 runs (15 atoms): from 6 s (36 k-points) to 17 s (4×4×4 k-mesh, spin-polarised) on 4 vCPUs, summing to 35 s.", "r²SCAN relaxation (15 atoms, 4×4×4 k-mesh, 5 steps): 17 s on 4 vCPUs (AMD EPYC).", "r²SCAN single point with band energies, 2 runs (15 atoms, 4×4×4 k-mesh): 9 s (bands at 7 k-points) and 10 s (bands at 39 k-points) on 4 vCPUs.", "r²SCAN+SOC single point with band energies (15 atoms, 36 k-points, bands at 9 k-points): 14 s on 16 vCPUs (AMD EPYC).", "Together these used 8.5 vCPU-minutes."]}}